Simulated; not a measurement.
{"formula": "Nb6MoRh", "space_group": "I4/mmm", "property": "relaxed structure and formation energy", "method": {"name": "r²SCAN", "program": "dft", "known_error": "On alloys and other crystals with few anions or none in our tests, it missed measured formation enthalpies by 0.05 eV per atom and volumes by 1.5% on average. Its competing phases and elements may have used any of our builds. Put on one zero, their energies agreed within 0.13 meV per atom in nine of ten, but about one magnetic run in fifty ended in another state."}, "notes": ["A learned potential took the relaxation's first steps, and DFT finished it. No distortion of lower symmetry was looked for, except any that an order of spins or orbitals brings, so the crystal may be unstable against one.", "The hull is built from a list of measured and predicted phases of these elements, in the same method. Most of those were relaxed by a learned potential and then loosely by DFT, which in a few left the potential's cell as it was.", "In our tests the cohesive energies of 22 transition metals missed by 0.4 eV per atom on average, and a compound carries its elements' errors in proportion.", "The states at the Fermi level are averaged over about 0.1 eV.", "A label such as Nb1 counts that element's sites, in the structure's order.", "The formation energy is relative to bcc Nb, bcc Mo and fcc Rh.", "Our list of phases has no other structure of this formula, so none was compared."], "structure": {"cell": {"a": 4.577, "c": 13.074}, "sites": [["Nb", "4e", 0, 0, 0.248], ["Nb", "8g", 0, 0.5, 0.1226], ["Mo", "2a", 0, 0, 0], ["Rh", "2b", 0, 0, 0.5]], "relaxed_in": "r²SCAN", "before_relaxation": {"source": "a calculated one from the Alexandria database", "space_group": "I4/mmm", "cell": {"a": 4.604, "c": 13.156}, "sites": [["Nb", "4e", 0, 0, 0.2482], ["Nb", "8g", 0, 0.5, 0.1227], ["Mo", "2a", 0, 0, 0], ["Rh", "2b", 0, 0, 0.5]]}}, "values": {"formation_energy_eV_per_atom": -0.173, "energy_above_hull_meV_per_atom": 26, "cohesive_energy_eV_per_atom": 6.38, "band_gap_eV": 0.0, "states_at_fermi_level_per_eV_per_atom": 0.63, "unenhanced_sommerfeld_coefficient_mJ_per_K2_per_mol_of_atoms": 1.49, "density_g_per_cm3": 9.17, "volume_Å3_per_atom": 17.12, "magnetic_order": "none", "dimensions_of_bonding": 3, "is_polar": false, "nearest_neighbours_Å": {"Nb–Mo": 2.79, "Nb–Rh": 2.79, "Nb–Nb": 2.82}, "neighbours": {"Nb1": "12 Nb (4 at 2.82, 4 at 2.85 and 4 at 3.24 Å), 1 Mo at 3.24 Å and 1 Rh at 3.29 Å", "Nb2": "2 Mo at 2.79 Å, 2 Rh at 2.79 Å and 10 Nb (4 at 2.82 to 2.85 and 6 at 3.21 to 3.33 Å)", "Mo": "10 Nb (8 at 2.79 and 2 at 3.24 Å) and 4 Rh at 3.24 Å", "Rh": "10 Nb (8 at 2.79 and 2 at 3.29 Å) and 4 Mo at 3.24 Å"}, "lowest_mixture_of_other_formulas": [{"formula": "Nb3Rh", "space_group": "Pm-3n", "share_of_atoms": 0.35, "formation_energy_eV_per_atom": -0.315, "structure_is_from": "the Materials Project"}, {"formula": "Nb8Rh", "space_group": "I4/mmm", "share_of_atoms": 0.338, "formation_energy_eV_per_atom": -0.157, "structure_is_from": "OQMD"}, {"formula": "Nb3Mo2", "space_group": "I4/mmm", "share_of_atoms": 0.312, "formation_energy_eV_per_atom": -0.117, "structure_is_from": "Alexandria"}], "energy_above_that_mixture_meV_per_atom": 26}, "notes_on_the_results": {"notes": ["No lower state came from starting with parallel spins."]}, "run_times": {"relaxation_and_ground_state": ["The learned potential PET-MAD, first guess at the structure, which DFT may not use (8 atoms): 12 s on 4 vCPUs (AMD EPYC).", "r²SCAN single point, 5 runs (8 atoms): from 9 s (75 k-points, spin-polarised) to 16 s (800 k-points) on 4 vCPUs (AMD EPYC), summing to 57 s.", "r²SCAN relaxation (8 atoms, 256 k-points, 6 steps): 17 s on 4 vCPUs (AMD EPYC).", "r²SCAN single point with band energies (8 atoms, 400 k-points, bands at 153 k-points): 21 s on 4 vCPUs (AMD EPYC).", "Together these used 7.1 vCPU-minutes."]}}